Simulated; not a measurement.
{"formula": "Na4Y3NpS8", "space_group": "R-3m", "property": "Mössbauer parameters", "of": {"nucleus": "237Np"}, "method": {"name": "r²SCAN", "program": "dft", "known_error": "In our tests its isomer shifts missed 6 measured ones by 6 mm/s on average, of a range of 92."}, "notes": ["The parameters are for atoms at rest. They are calculated with harder PAW data than usual. Velocities are for the γ ray of 59.54 keV. The coupling is eQVzz, for the ground level's tabulated quadrupole moment Q of +3886 mb (Stone, IAEA, INDC(NDS)-0833, 2021).", "The isomer shift is against NpAl₂, from the density at the nucleus by a straight line that is fitted to the measured shifts of 6 sites. So few sites, of which only one is in a metal, make the known error itself unsure. The one of Np(VI) was missed by 16 mm/s when it was left out of the fit. We haven't compared this nucleus's calculated couplings with measured ones.", "Spin–orbit coupling is left out, which can move the gradients at and beside Np. In our tests it moved some heavy elements' by next to nothing, and Bi's in Bi₂Se₃ by over half.", "The gradients are those of the magnetic state, whose order, uneven filling of the orbitals or slight distortion can give a site a gradient or an asymmetry that the structure's symmetry forbids.", "The remaining notes are on the crystal's structure and ground state.", "A partly filled 5f shell has several states in r²SCAN, and a calculation can end in one that is up to 0.1 eV per atom above the lowest, with another gap and another ranking of the magnetic orders.", "The ground state's moments on neptunium are the spins alone, without the orbital moments that spin–orbit coupling brings. The real moments on neptunium, and their order, may be quite different, or they may vanish.", "r²SCAN puts the filled 5f levels of neptunium too high and the empty ones too low, so the real gap may be much wider than r²SCAN's.", "With spin–orbit coupling a gap in r²SCAN is usually too narrow, so it needn't be nearer the real one than the gap without.", "r²SCAN can choose the wrong magnetic order, or give one to a crystal that really has none."], "caution": "The crystal's structure or ground state is in some doubt; see the notes after the results.", "values": {"sites": {"Np": {"isomer_shift_mm_per_s": 20, "quadrupole_coupling_mm_per_s": null}}}, "structure": {"cell": {"a": 8.02, "c": 19.84}, "sites": [["Na", "3a", 0, 0, 0], ["Na", "9e", 0.5, 0, 0], ["Y", "9d", 0.5, 0, 0.5], ["Np", "3b", 0, 0, 0.5], ["S", "6c", 0, 0, 0.2427], ["S", "18h", 0.1637, 0.8363, 0.0901]], "relaxed_in": "r²SCAN", "starting_structure": "a calculated one from the Alexandria database"}, "ground_state": {"method": "r²SCAN", "program": "dft", "energy_above_hull_meV_per_atom": 3, "magnetic_order": "ferromagnetic", "kind_of_order_is_decided_in_this_method": false}, "notes_on_the_results": {"notes": ["At Np the calculation gives a quadrupole coupling eQVzz of +28.56 mm/s, from Vzz = +14.6 along c and η = 0, with Vzz in 10²¹ V/m².", "No quadrupole coupling is given as a value, since the f shell may be partly filled, and this calculation can't be relied on for which of its orbitals are filled.", "No hyperfine field is given, since at Np it usually comes mostly from the 5f electrons' orbital moment, which needs spin–orbit coupling.", "The remaining notes are on the crystal's structure and ground state.", "The magnetic order is undecided, since the lowest states are too close to rank with confidence.", "The gap depends on the order: in r²SCAN and on the same k-points, another state, with opposed spins and no net moment, has a gap that is 0.06 eV wider."]}, "run_times": {"this_property": ["r²SCAN single point with electric field gradients (16 atoms, 128 k-points, spin-polarised, 800 eV cutoff): 77 s on 16 vCPUs (Intel Xeon)."]}}